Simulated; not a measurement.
{"formula": "ZrVF6", "space_group": "Fm-3m", "property": "magnetic ground state among collinear orders", "method": {"name": "r²SCAN+U (U = 1 eV on V)", "program": "dft", "known_error": "On oxides and halides with a U in our tests, it told rightly whether a magnet has a net moment or is an antiferromagnet in 158 of 184, missed measured ordered moments by 0.3 μB on average, and gave an order to 10 of 11 that really have none."}, "notes": ["The moments are spins alone, and a site's is that within a sphere whose radius is about 0.4 of its atom's shortest bond.", "In our tests on five chlorides and bromides, the gap in r²SCAN with a U was up to 1.5 eV too narrow. We have tested no fluoride, whose gap may be several eV too narrow."], "caution": "Some of these results are doubtful; see the notes after them.", "structure": {"cell": {"a": 8.161}, "sites": [["Zr", "4a", 0, 0, 0], ["V", "4b", 0.5, 0.5, 0.5], ["F", "24e", 0.2468, 0, 0]], "relaxed_in": "r²SCAN+U (U = 1 eV on V)", "starting_structure": "a measured one from the Crystallography Open Database"}, "values": {"magnetic_order": "antiferromagnetic", "kind_of_order_is_decided_in_this_method": true, "net_moment_μB_per_formula_unit": 0.0, "site_moments_μB": {"V": [2.26, -2.26]}, "list_of_orders": [{"order": "the ground state's order (spins opposed in 2/3 of the V–V pairs at 5.77 Å)", "energy_meV_per_magnetic_atom": -3.4}, {"order": "spins opposed in half of the V–V pairs at 5.77 Å", "energy_meV_per_magnetic_atom": -3.1}, {"order": "parallel spins", "energy_meV_per_magnetic_atom": 0}, {"order": "no moments", "energy_meV_per_magnetic_atom": 3417}]}, "ground_state": {"method": "r²SCAN+U", "program": "dft", "energy_above_hull_meV_per_atom": 2}, "notes_on_the_results": {"notes": ["By their coarse meshes of k-points, the list's energies can be several meV off.", "Spins are opposed in 2/3 of the V–V pairs at 5.77 Å and in none at 8.16 Å. The spins form alternating (100) layers, 4.1 Å apart.", "This is the lowest state found from four collinear starts. The list's distances and energies, per V, are from rougher runs with fewer k-points, on the structure relaxed from parallel spins. With the full k-points, and relaxed only where that promised a gain, this state lies 3.5 meV per V below parallel spins. In the list, the state at +3417 is a metal."]}}